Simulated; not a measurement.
{"formula": "Mo3As7", "space_group": "Im-3m", "property": "band gap", "method": {"name": "HSE06, without phonons or spin–orbit coupling", "program": "dft", "known_error": "In our tests HSE06 closed several narrow gaps, of up to 0.3 eV, and an optical one of 0.75 eV. A zero can also be false where the real crystal has a lower symmetry."}, "structure": {"cell": {"a": 8.879}, "sites": [["Mo", "12e", 0.3371, 0, 0], ["As", "12d", 0.25, 0, 0.5], ["As", "16f", 0.1689, 0.1689, 0.1689]], "relaxed_in": "r²SCAN", "starting_structure": "a guess, made by putting other elements into another crystal's structure, and relaxing or resizing it with learned potentials"}, "values": {"band_gap_eV": 0.0}, "ground_state": {"method": "r²SCAN", "program": "dft", "energy_above_hull_meV_per_atom": 82, "band_gap_eV": 0.0, "magnetic_order": "none"}, "run_times": {"this_property": ["HSE06 single point with band energies (20 atoms, 4×4×4 k-mesh, bands at 4 k-points): 2.0 min on 16 vCPUs (Intel Xeon)."]}}